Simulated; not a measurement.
{"formula": "Ba3MnSb2O9", "space_group": "C2/c", "property": "electric field gradients and quadrupole couplings", "method": {"name": "r²SCAN+U (U = 1.7 eV on Mn)", "program": "dft", "known_error": "In our tests on 74 crystals, none a known magnet or with a U, 83 quadrupole couplings lay typically 10% from the measured ones, but small ones can be far off, and in four salts with nearly degenerate d orbitals Fe's Mössbauer splittings were mostly 1.6 to 3 times too large."}, "notes": ["The gradients are for atoms at rest. Vzz is the tensor's principal value of largest size. A coupling is the size of eQVzz/h, for the isotope's tabulated quadrupole moment Q (Stone, IAEA, INDC(NDS)-0833, 2021). A site's number counts its element's sites in the structure's order.", "Spin–orbit coupling is left out, which can move the gradients at and beside Sb. In our tests it moved some heavy elements' by next to nothing, and Bi's in Bi₂Se₃ by over half.", "The gradients are those of the magnetic state, whose order, uneven filling of the orbitals or slight distortion can give a site a gradient or an asymmetry that the structure's symmetry forbids. Where it makes a site's atoms differ, the largest is given. An NQR line leaves out the hyperfine field of that order, which would split it.", "The remaining notes are on the crystal's structure and ground state.", "In our tests on oxides of divalent Mn or Ni, the gap in r²SCAN with a U was mostly too narrow, by up to 1.8 eV.", "r²SCAN+U can choose the wrong magnetic order, or give one to a crystal that really has none."], "caution": "Some of these results are doubtful; see the notes after them.", "structure": {"cell": {"a": 5.917, "b": 10.242, "c": 14.63, "beta": 90.76}, "sites": [["Ba", "4e", 0, 0.0014, 0.25], ["Ba", "8f", 0.0052, 0.333, 0.5889], ["Mn", "4a", 0, 0, 0], ["Sb", "8f", 0.0087, 0.3337, 0.1526], ["O", "4e", 0, 0.4813, 0.25], ["O", "8f", 0.0188, 0.171, 0.0858], ["O", "8f", 0.2245, 0.4144, 0.4219], ["O", "8f", 0.2209, 0.2602, 0.2555], ["O", "8f", 0.2382, 0.0855, 0.9076]], "relaxed_in": "r²SCAN+U (U = 1.7 eV on Mn)", "starting_structure": "a calculated one from the Materials Project"}, "values": {"sites": {"Ba1": {"Vzz_1e21_V_per_m2": -5.23, "asymmetry": 0.83, "isotope": "137Ba", "quadrupole_coupling_size_MHz": 29.8, "highest_NQR_line_MHz": 16.5}, "Ba2": {"Vzz_1e21_V_per_m2": 4.68, "asymmetry": 0.17, "isotope": "137Ba", "quadrupole_coupling_size_MHz": 26.7, "highest_NQR_line_MHz": 13.4}, "Mn": {"Vzz_1e21_V_per_m2": -0.38, "asymmetry": 0.82, "isotope": "55Mn", "quadrupole_coupling_size_MHz": 3.02, "highest_NQR_line_MHz": 0.824}, "Sb": {"Vzz_1e21_V_per_m2": 2.11, "asymmetry": 0.43, "Vzz_axis": "at 50° to its shortest bond (to O)", "isotope": "121Sb", "quadrupole_coupling_size_MHz": 27.7, "highest_NQR_line_MHz": 8.02}, "O1": {"Vzz_1e21_V_per_m2": -7.53, "asymmetry": 0.55, "isotope": "17O", "quadrupole_coupling_size_MHz": 4.66, "highest_NQR_line_MHz": 1.33}, "O2": {"Vzz_1e21_V_per_m2": 9.37, "asymmetry": 0.02, "isotope": "17O", "quadrupole_coupling_size_MHz": 5.8, "highest_NQR_line_MHz": 1.74}, "O3": {"Vzz_1e21_V_per_m2": 9.38, "asymmetry": 0.02, "isotope": "17O", "quadrupole_coupling_size_MHz": 5.81, "highest_NQR_line_MHz": 1.74}, "O4": {"Vzz_1e21_V_per_m2": -7.48, "asymmetry": 0.54, "isotope": "17O", "quadrupole_coupling_size_MHz": 4.63, "highest_NQR_line_MHz": 1.32}, "O5": {"Vzz_1e21_V_per_m2": 9.37, "asymmetry": 0.05, "isotope": "17O", "quadrupole_coupling_size_MHz": 5.8, "highest_NQR_line_MHz": 1.74}}}, "ground_state": {"method": "r²SCAN+U", "program": "dft", "energy_above_hull_meV_per_atom": 0, "magnetic_order": "antiferromagnetic"}, "notes_on_the_results": {"notes": ["By Löwdin's projections, Sb's p orbital along the axis of Vzz holds 0.61 electrons, and the two across it 0.61 each on average. These counts move charge from anions to cations, so they compare only between sites with like neighbours, and to about 0.03 electron. In our tests an imbalance of under 0.2 electron followed the gradient poorly.", "Where the asymmetry is near 1, Vzz's sign and axis say little.", "The remaining notes are on the crystal's structure and ground state.", "A non-collinear magnetic order, of which none was calculated, is likely to be lower."]}, "run_times": {"this_property": ["r²SCAN+U single point with electric field gradients (60 atoms, 48 k-points, spin-polarised): 2.0 min on 16 vCPUs (AMD EPYC).", "r²SCAN+U single point (60 atoms, 48 k-points, spin-polarised): 2.6 min on 16 vCPUs (AMD EPYC).", "Together these used 74 vCPU-minutes."]}}